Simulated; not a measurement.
{"property": "binding energies and charge levels of a defect pair", "host": "β-Ga₂O₃", "formula": "Ga2O3", "space_group": "C2/m", "defect": "Ca on a site of Ga next to Zr on a site of Ga", "symbol": "Ca_Ga–Zr_Ga", "method": "The defects' values and the gaps are calculated by DFT, and not measured. The main ones are the hybrid HSE06's, with PBE0's and r²SCAN's beside them where those were obtained. The program is the DFT code, a plane-wave PAW code, at 420 eV, with one mean-value k-point in each supercell. In every functional the cell is held at r²SCAN's lattice, and the host's sites and the distances between them are r²SCAN's. At each charge r²SCAN relaxed many starts in the small cell (sites, bonds made or broken, spins and random moves), and the best of those in the main cell. HSE06 then relaxed the best few at the charges that might be stable, with further starts where a carrier might settle on one atom. PBE0, whose gap is wider, relaxed HSE06's lowest states again. Charged cells have Kumagai and Oba's correction (Phys. Rev. B 89, 195205), by our own code, with the static permittivity. Band edges are the perfect crystal's in the same functional, a hybrid's from a coarse mesh plus r²SCAN's change to a fine one, and they aren't shifted to the measured gap. As a check of the size, r²SCAN's lowest structures were relaxed again in the large cell. There is no spin–orbit coupling, dispersion term or vibrational energy. Each run's spin is collinear and fixed. Open shells with no net spin were tried only on dangling bonds in a covalent crystal, or where some moments had turned over by themselves. Holes on separate anions were mostly tried only with parallel spins, so their net spin is undecided.", "known_error": "Against 60 measured levels of pairs, most of them in Si and none a deep one in an oxide, this method's HSE06 missed by 0.09 eV on average and by at most 0.42, so close levels or spins may be in the wrong order, and 14 of the 60 came out metastable or at or beyond a band's edge. Against 18 measured binding energies HSE06 missed by 0.21 eV on average and by at most 0.74, nearly always binding too strongly. Other functionals' values weren't checked against measurements. Levels in wide-gap oxides and nitrides are probably less sure, since they move with the share of exact exchange. The large cell moved about 95% of r²SCAN's levels and bindings by 0.09 eV or less, though it tends to move a layered host's further. Searching 61 defects again, with three times the random moves, found a lower state in HSE06 for 5 of them, by 0.2 to 0.5 eV, and at 7 of 183 stable charges.", "definitions": "The two parts are nearest neighbours of their kinds of site, and an interstitial lies beside its partner or on an atom beside it. A binding energy is the separate parts' energy less the pair's, so it's positive where they attract. At a fixed charge the parts share it in the cheapest way that their counted states allow, which may leave a hole (h⁺) or an electron (e⁻) to the crystal. At a given Fermi level each has its own stable charge, and electrons come and go at that level. A neutral defect is the lowest of its neutral state and its charged ones with their carriers given to the crystal, at the band's edge or self-trapped. Each charge has the lowest sites, shape and spin that were found for it, so a level may join states on unlike sites. Levels are thermodynamic. Stable charges, structures and unlabelled values are HSE06's. A level at or just beyond an edge is of a localised state, and may lie inside the real gap, above all where HSE06's is too narrow. Another functional's values are for the same charges, from its own valence band, and may lie outside its own gap. They're left out where no such state was obtained in it, or its lowest isn't counted. A state isn't counted if a carrier has over 30% of its weight spread on the far half of the atoms, so shallow, hydrogen-like levels are missing, and such a donor or acceptor shows as charged across the gap. Nor is one in which the host breaks down at an extreme charge, by joining its anions with more holes than the parts bring or by further atoms leaving their sites, though most that have a milder charge's shape do count, as do most pairs with v_O at +2. Such states weren't searched in full. A state's energy is its cell's less the perfect cell's, with its electrons exchanged at the valence band's top and no reservoir for its atoms. Its nearest atoms are in Å from its middle. An atom's moment is the spin in its share of the cell, which can be a neighbour's dangling bond's. A small v is a vacancy.", "band_gap_eV": {"HSE06": 4.18, "PBE0": 4.9, "r2SCAN": 3.03}, "binding_energies": {"at_fixed_charge": [{"reaction": "Ca_Ga(0) + Zr_Ga(+1) → Ca_Ga–Zr_Ga(+1)", "binding_eV": {"HSE06": 0.27, "PBE0": 0.27, "r2SCAN": 0.26, "r2SCAN_in_the_large_cell": 0.3}}, {"reaction": "Ca_Ga(-1) + Zr_Ga(+1) → Ca_Ga–Zr_Ga(0)", "binding_eV": {"HSE06": 0.55, "PBE0": 0.55, "r2SCAN": 0.54, "r2SCAN_in_the_large_cell": 0.56}}], "by_fermi_level_in_HSE06": [{"fermi_level": "the host's own trapped hole's", "reaction": "Ca_Ga(+1) + Zr_Ga(+1) + e⁻ → Ca_Ga–Zr_Ga(+1)", "binding_eV": {"HSE06": 0.06}}, {"fermi_level": "mid-gap", "reaction": "Ca_Ga(-1) + Zr_Ga(+1) → Ca_Ga–Zr_Ga(0)", "binding_eV": {"HSE06": 0.55}}, {"fermi_level": "the conduction band's bottom", "reaction": "Ca_Ga(-1) + Zr_Ga(+1) → Ca_Ga–Zr_Ga(0)", "binding_eV": {"HSE06": 0.55}}], "between_neutral_defects_in_HSE06": {"binding_eV": {"HSE06": 3.97}, "with_their_carriers_in_the_crystal": ["Zr_Ga(+1)"]}}, "stable_charges_in_HSE06": [1, 0], "charge_transition_levels": [{"transition": "(+1/0)", "above_valence_band_eV": {"HSE06": 0.49, "PBE0": 0.87, "r2SCAN": -0.09, "r2SCAN_in_the_large_cell": -0.05}, "below_conduction_band_in_HSE06_eV": 3.7}], "parts_alone": {"Ca_Ga": {"stable_charges_in_HSE06": [1, 0, -1], "charge_transition_levels": [{"transition": "(+1/0)", "above_valence_band_eV": {"HSE06": 0.45, "PBE0": 0.83, "r2SCAN": -0.67, "r2SCAN_in_the_large_cell": -0.66}, "below_conduction_band_in_HSE06_eV": 3.74}, {"transition": "(0/-1)", "above_valence_band_eV": {"HSE06": 0.77, "PBE0": 1.15, "r2SCAN": 0.2, "r2SCAN_in_the_large_cell": 0.21}, "below_conduction_band_in_HSE06_eV": 3.42}]}, "Zr_Ga": {"stable_charges_in_HSE06": [1], "charge_transition_levels": []}}, "states": [{"method": "HSE06", "charge": 1, "stable_for_fermi_levels_eV": [0.0, 0.49], "net_spin_μB": 1, "structure": "One Ca lies on a 6-fold site of Ga, with 6 O at 2.15 to 2.31 Å. One Zr lies on a 6-fold site of Ga, with 6 O at 1.96 to 2.18 Å. Those two atoms are 3.15 Å apart. Its largest moments, in μB, are 0.84 on O.", "energy_eV": {"HSE06": 1557.155}, "of_which_Kumagai_Oba_correction_eV": 0.263, "nearest_atoms": ["Ca 0.00 -1.58 0.00", "Zr 0.00 1.58 0.00", "O 0.46 0.18 -1.29", "O 0.37 3.20 -1.17", "O -2.02 1.53 -0.34", "O -0.10 0.14 1.55", "O 2.01 1.57 0.74", "O -2.11 -1.49 -0.39", "O -0.13 3.16 1.49", "O 2.09 -1.52 0.83", "O -0.09 -3.23 1.52", "O 0.43 -3.38 -1.35"], "next_state_found": {"method": "HSE06", "higher_by_eV": {"HSE06": 0.07}, "net_spin_μB": 1, "structure": "One Ca lies on a 6-fold site of Ga, with 6 O at 2.15 to 2.35 Å. One Zr lies on a 6-fold site of Ga, with 6 O at 1.95 to 2.17 Å. Those two atoms are 3.18 Å apart. Its largest moments, in μB, are 0.65 on O and 0.29 on O."}}, {"method": "HSE06", "charge": 0, "stable_for_fermi_levels_eV": [0.49, 4.18], "net_spin_μB": 0, "structure": "One Ca lies on a 6-fold site of Ga, with 6 O at 2.16 to 2.35 Å. One Zr lies on a 6-fold site of Ga, with 6 O at 1.95 to 2.18 Å. Those two atoms are 3.16 Å apart.", "energy_eV": {"HSE06": 1557.641}, "of_which_Kumagai_Oba_correction_eV": 0, "nearest_atoms": ["Ca 0.00 -1.58 -0.01", "Zr 0.00 1.58 0.01", "O 0.47 0.20 -1.29", "O 0.36 3.21 -1.16", "O -2.02 1.55 -0.33", "O -0.10 0.16 1.57", "O 2.01 1.60 0.75", "O -2.13 -1.47 -0.36", "O 0.51 -3.30 -1.23", "O -0.13 3.17 1.50", "O -0.09 -3.21 1.56", "O 2.09 -1.48 0.87"], "next_state_found": {"method": "HSE06", "higher_by_eV": {"HSE06": 0.07}, "net_spin_μB": 0, "structure": "One Ca lies on a 6-fold site of Ga, with 6 O at 2.14 to 2.35 Å. One Zr lies on a 6-fold site of Ga, with 6 O at 2.02 to 2.19 Å. Those two atoms are 3.29 Å apart."}}], "search": {"charges_tried": [-2, -1, 0, 1, 2], "r2SCAN_relaxations_in_the_small_cell": 337, "r2SCAN_relaxations_in_the_main_cell": 17, "HSE06_relaxations": 12}, "host_crystal": {"lattice": "relaxed in r²SCAN", "primitive_cell_Å": ["0.0000 3.0389 0.0000", "-1.3883 0.0000 5.6397", "6.1273 -1.5195 0.0024"], "atoms_Å": ["Ga 0.7000 0.0000 1.6630", "Ga 4.0390 1.5195 3.9792", "Ga 3.9246 0.0000 1.0480", "Ga 0.8144 1.5195 4.5941", "O 1.1667 0.0000 3.4363", "O 3.5723 1.5195 2.2059", "O 2.0360 0.0000 0.3591", "O 2.7030 1.5195 5.2830", "O 5.0319 0.0000 4.2674", "O -0.2929 1.5195 1.3748"], "static_permittivity_in_r2SCAN_xx_yy_zz": [10.2, 10.4, 12.2], "supercells": {"small": {"atoms": 80, "nearest_image_Å": 9.5}, "main": {"atoms": 170, "nearest_image_Å": 12.6, "matrix": [[-2, -2, -1], [-4, 1, 0], [1, -1, -2]], "k_point": [0.23, -0.188, -0.083]}, "large": {"atoms": 340, "nearest_image_Å": 16.3}}}, "notes_on_the_results": {"notes_with_values_in_HSE06_unless_they_name_another_method": ["In HSE06 the host traps a hole by itself, 0.24 eV from the band's edge, so a further one that a defect holds no more than 0.05 eV deeper isn't counted."]}, "run_times": ["search of many r²SCAN relaxations, four at a time, in the small cell, 8 runs (80 atoms): 830 to 1,503 s each on 16 vCPUs (AMD EPYC).", "r²SCAN relaxation, in the main cell, 18 runs: 52 to 329 s each on 8 vCPUs (AMD EPYC, Intel Xeon).", "HSE06 band edges, in the primitive cell (10 atoms): 16 s on 32 vCPUs (AMD EPYC).", "r²SCAN band edges, in the primitive cell, 2 runs (10 atoms): 4 to 44 s each on 32 vCPUs (AMD EPYC).", "HSE06 relaxation, in the main cell, 13 runs: 7 to 23 s each on one H100.", "r²SCAN relaxation, in the large cell: 58 s on 32 vCPUs (AMD EPYC).", "r²SCAN relaxation, in the large cell, 3 runs: 7 to 14 s each on one H100.", "PBE0 relaxation, in the main cell, 4 runs: 6 to 13 s each on one H100.", "PBE0 band edges, in the primitive cell (10 atoms): 13 s on 32 vCPUs (AMD EPYC)."]}